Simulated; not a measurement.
{"formula": "Bi2Fe4O9", "space_group": "Pbam", "property": "altermagnetism and spin splitting", "method": {"name": "r²SCAN+U (U = 2.5 eV on Fe)", "program": "dft", "known_error": "Its classing of a given order agreed with a second analysis for all 137 antiferromagnets in our tests, so it is as sure as the calculated order and structure."}, "notes": ["These values belong to the calculated collinear order, which may well not be the real one, and another order would have others.", "The values leave out spin–orbit coupling.", "The remaining notes are on the crystal's structure and ground state.", "A non-collinear magnetic order, of which none was calculated, may be lower.", "In our tests on oxides, the gap in r²SCAN with a U missed measured ones by 0.5 eV on average, and was about as often too wide as too narrow.", "r²SCAN+U can choose the wrong magnetic order, or give one to a crystal that really has none."], "caution": "The crystal's structure or ground state is in some doubt; see the notes after the results.", "values": {"is_altermagnet": false, "largest_spin_moment_within_a_sphere_μB": 3.95, "best_other_order_less_best_altermagnet_meV_per_magnetic_atom": -44}, "measured": ["Measured: ordered moment 3.73 μB (single crystal, for Fe, 15 K, single-crystal neutron diffraction).", "Measured: ordered moment 3.52 μB (single crystal, for Fe, 15 K, single-crystal neutron diffraction)."], "structure": {"cell": {"a": 8.034, "b": 8.462, "c": 6.036}, "sites": [["Bi", "4g", 0.1795, 0.3245, 0], ["Fe", "4e", 0, 0, 0.2592], ["Fe", "4h", 0.1474, 0.6638, 0.5], ["O", "2d", 0, 0.5, 0.5], ["O", "4g", 0.1504, 0.0692, 0], ["O", "4h", 0.1339, 0.0932, 0.5], ["O", "8i", 0.1304, 0.7939, 0.2415]], "relaxed_in": "r²SCAN+U (U = 2.5 eV on Fe)", "starting_structure": "a measured one from the Crystallography Open Database"}, "ground_state": {"method": "r²SCAN+U", "program": "dft", "energy_above_hull_meV_per_atom": 0, "magnetic_order": "antiferromagnetic"}, "notes_on_the_results": {"notes": ["In the calculated order, spins are parallel out to 2.91 Å, and opposed in all of the Fe1–Fe1 pairs at 3.13 Å and in half of the Fe1–Fe2 pairs at 3.41 Å. An element's sites are numbered as they come in the structure. The real crystal's pattern can be another.", "It isn't an altermagnet, since a translation takes one spin's atoms to the other's, which makes the two spins' bands the same at every k-point. Of the orders that were searched, the best altermagnet lies 44 meV per Fe higher. That compares the best order of each sort on the structure and k-points of the search's rougher runs, and so leaves out what each gains by relaxing.", "The remaining notes are on the crystal's structure and ground state.", "In its magnetic order, a distortion shifts atoms by up to 0.01 Å, which is averaged out in the structure that is given."]}}